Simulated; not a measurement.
{"formula": "Cs2ZnCl4", "space_group": "Pnma", "property": "refractive index and optical absorption", "method": {"name": "r²SCAN+rVV10 by independent particles, moved to HSE06's gap, without excitons, local fields, phonons or spin–orbit coupling", "program": "dft", "known_error": "In our tests on 54 crystals with direct gaps over 1.2 eV, it missed the refractive index measured below the gap by 3% on average, while Abbe numbers were about a quarter too high, and absorption near the edge was often only half the measured."}, "notes": ["The onsets rest on HSE06's gap, which is too narrow in such halides, and leave out excitons, which lower a real edge and so take back part of that error. In our tests on five, that gap lay from 1.5 eV under the measured edge of absorption to 0.3 above it.", "The remaining notes are on the crystal's structure and ground state.", "The gap of a halide in r²SCAN+rVV10 is typically 25 to 35% too narrow, by our tests."], "caution": "The crystal's structure or ground state is in some doubt; see the notes after the results.", "structure": {"cell": {"a": 9.736, "b": 7.266, "c": 12.682}, "sites": [["Cs", "4c", 0.0255, 0.25, 0.1695], ["Cs", "4c", 0.3592, 0.25, 0.8978], ["Zn", "4c", 0.2613, 0.25, 0.5793], ["Cl", "4c", 0.1891, 0.25, 0.41], ["Cl", "4c", 0.4914, 0.25, 0.6046], ["Cl", "8d", 0.1699, -0.0028, 0.6544]], "relaxed_in": "r²SCAN+rVV10", "starting_structure": "a calculated one from the Materials Project"}, "values": {"refractive_index_at_long_wavelengths": 1.66, "electronic_permittivity": 2.75, "refractive_index_at_589_nm": 1.68, "refractive_index_at_589_nm_by_polarisation": {"along a": 1.69, "along b": 1.67, "along c": 1.68}, "birefringence_at_long_wavelengths": 0.013, "birefringence_at_589_nm": 0.013, "abbe_number": 48, "onset_of_direct_absorption_at_1_per_μm_eV": 6.26, "onset_above_band_gap_eV": 0.1, "onset_of_direct_absorption_at_10_per_μm_eV": 6.95, "direct_absorption_at_589_nm_per_μm": 0, "efficiency_of_an_ideal_solar_cell_0.5_μm_thick_by_direct_absorption_percent": 0.0}, "measured": ["Measured: refractive index 1.589 (at 589 nm, least principal value).", "Measured: refractive index 1.59 (at 589 nm, middle principal value).", "Measured: refractive index 1.6 (at 589 nm, greatest principal value)."], "ground_state": {"method": "r²SCAN+rVV10", "program": "dft", "energy_above_hull_meV_per_atom": 0, "magnetic_order": "none"}, "notes_on_the_results": {"notes": ["Every transition is moved up by 0.84 eV, which makes the least direct gap 6.17 eV, as in HSE06. That is also its band gap.", "The transition across r²SCAN+rVV10's least direct gap, at Γ, is allowed: its Kane energy 2|p|²/m is 2.05 eV, as a mean over polarisations (0.00 along a, 6.2 along b and 0.00 along c). Another strong transition lies only 0.13 eV higher, and isn't counted.", "Some polarisation reaches 1 per μm at 6.18 eV, and at 6.38 eV all of them do, a spread of 0.19 eV. By axis, it is first reached at 6.38 eV along a, 6.18 eV along b and 6.30 eV along c.", "Up to 13 eV, the mean ε₂, smoothed, has peaks of 2.1 at 7.7 eV, 3.7 at 9.1 eV and 3.6 at 10.5 eV.", "The remaining notes are on the crystal's structure and ground state.", "Learned potentials relaxed some other structures of this formula and put them higher, and DFT didn't calculate them, so one may still be lower."]}, "run_times": {"this_property": ["HSE06 single point with band energies (28 atoms, 8 k-points, bands at 4 k-points): 30 s on 32 vCPUs (AMD EPYC).", "r²SCAN+rVV10 single point with independent-particle optics, 2 runs (28 atoms, 24 k-points): 29 s (1 k-point for the optics, 84 empty bands) and 9.7 min (155 empty bands) on 16 vCPUs (AMD EPYC).", "Together these used 3.0 vCPU-hours."]}}